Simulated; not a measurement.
{"formula": "BiIrS", "space_group": "P2_13", "property": "Pockels effect", "method": {"name": "r²SCAN perturbation theory for χ⁽²⁾, the Raman tensors, the Born charges and the vibrations at Γ, in a clamped cell at 0 K and at low optical frequency", "program": "The DFT code, with our own scripts for combining those by Veithen, Gonze and Ghosez's formula", "known_error": "In our tests on three crystals whose gaps in r²SCAN are under 1.5 eV, CdSe's r was 0.9 times the measured one, GaAs's 1.4 times, and CuCl's had the wrong sign."}, "notes": ["r is in Voigt's notation, with x, y and z along a, b and c. Symmetry gives the entries that aren't listed, and all change sign in the inverted crystal.", "Each largest value is over all polarisations of the light and directions of the field. The field's sense, which isn't given, is the one that makes r positive, and its parts' signs follow that.", "A field E changes the refractive index n by −n³rE/2.", "A direction in square brackets is a lattice vector's.", "If spin–orbit coupling, which this response leaves out, makes the real gap narrower than r²SCAN's is without it, the electrons' response is probably larger, and if it closes or inverts the gap these values don't hold.", "The tests that give the known error had no compound of Bi.", "The remaining notes are on the crystal's structure and ground state.", "Without spin–orbit coupling, the gap in r²SCAN of a compound of Pb, Bi or Po can be far wider than the real one, as it is in PbTe and Bi₂Te₃.", "With spin–orbit coupling a gap in r²SCAN is usually too narrow, so it needn't be nearer the real one than the gap without."], "structure": {"cell": {"a": 6.185}, "sites": [["Bi", "4a", 0.3711, 0.3711, 0.3711], ["Ir", "4a", 0.0217, 0.0217, 0.0217], ["S", "4a", 0.6175, 0.6175, 0.6175]], "relaxed_in": "r²SCAN", "starting_structure": "a calculated one from the Materials Project"}, "values": {"largest_r_pm_per_V": 1.43, "largest_n3r_pm_per_V": 122, "largest_n3r_over_the_permittivity_along_the_field_pm_per_V": 4.74, "of_the_largest_r": {"light_polarised": "along [111]", "field": "along [111]", "electrons_part_pm_per_V": 1.22, "ions_part_pm_per_V": 0.22, "clamped_permittivity_along_the_field": 25.8, "vibrations_that_give_most": [{"frequency_cm-1": 139, "part_pm_per_V": 0.14, "kinetic_energy": "91% on Ir"}, {"frequency_cm-1": 167, "part_pm_per_V": -0.11, "kinetic_energy": "51% on Bi and 47% on Ir"}, {"frequency_cm-1": 176, "part_pm_per_V": 0.1, "kinetic_energy": "55% on Bi and 44% on Ir"}]}, "r_pm_per_V": {"r41": 1.24}, "electrons_parts_pm_per_V": {"r41": 1.05}, "ions_parts_pm_per_V": {"r41": 0.19}, "refractive_index": 4.404}, "ground_state": {"method": "r²SCAN", "program": "dft", "energy_above_hull_meV_per_atom": 0, "magnetic_order": "none"}, "notes_on_the_results": {"notes": ["The electrons' response keeps r²SCAN's own gap, which is about 1.1 eV on its k-mesh, though a mesh can miss the band edges. The cell is clamped, as above its acoustic resonances, so the part that a piezoelectric strain adds is left out.", "The product n³r is largest for about the same light and field as r.", "The ratio of n³r to the clamped permittivity along the field is largest for about the same light and field as r."]}, "run_times": {"this_property": ["r²SCAN DFPT Raman tensors and χ⁽²⁾ with their ground state (12 atoms, 4×4×4 k-mesh, further k-points of its own for the field's response): 2.4 min on 16 vCPUs (AMD EPYC).", "r²SCAN DFPT Γ-point phonons, permittivity and Born charges with their ground state (12 atoms, 5×5×5 k-mesh, further k-points of its own for the field's response): 46 s on 16 vCPUs (AMD EPYC).", "Together these used 50 vCPU-minutes."]}}